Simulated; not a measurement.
{"formula": "Tl2Cd2(SO4)3", "space_group": "P2_13", "property": "the elastic constants, and the bulk, shear and Young's moduli", "method": {"name": "small strains, starting from the crystal as relaxed in vdW-DF-cx", "program": "VASP 6.6.1", "run_in": "vdW-DF-cx", "as_run": ["VASP strained the relaxed crystal, in vdW-DF-cx."], "in_general": "The cell is strained slightly along each independent direction, its atoms are relaxed, and the elastic constants are read from the stresses, in the ground state's own method and magnetic order. The moduli are Hill's means for a dense polycrystal at 0 K. They say how a perfect crystal gives at first, and nothing of when it yields or breaks. Our DFT code, VASP or ABINIT gives the forces and stresses, and our own scripts fit the constants to them. Outside our DFT code they also relax the atoms, and they correct VASP's stress for its cutoff."}, "notes": ["VASP strained the relaxed crystal, in vdW-DF-cx."], "structure": {"cell": {"a": 10.317}, "sites": [["Tl", "4a", 0.0597, 0.0597, 0.0597], ["Tl", "4a", 0.82, 0.82, 0.82], ["Cd", "4a", 0.338, 0.338, 0.338], ["Cd", "4a", 0.5821, 0.5821, 0.5821], ["S", "12b", 0.0143, 0.2295, 0.3785], ["O", "12b", 0.0264, 0.595, 0.16], ["O", "12b", -0.0037, 0.0509, 0.767], ["O", "12b", 0.03, 0.8226, 0.222], ["O", "12b", 0.1017, 0.8438, 0.7322]], "relaxed_in": "vdW-DF-cx", "starting_structure": "a measured one from the Crystallography Open Database"}, "values": {"bulk_modulus_in_GPa": 35, "shear_modulus_in_GPa": 20, "Young's_modulus_in_GPa": 51}, "notes_on_the_results": {"notes": ["Elastic constants in GPa (atoms relaxed under strains of about 1%): C₁₁ = 63.8, C₁₂ = 20.5, C₄₄ = 19.6.", "A polycrystal, by Hill's mean: bulk modulus 34.9 GPa, shear modulus 20.4 GPa, Young's modulus 51.3 GPa, Poisson's ratio 0.26."]}, "run_times": {"this_calculation": ["The learned potential PET-OMat, finite-difference Hessian to precondition DFT's relaxation, 3 runs (76 atoms): 18 to 84 s each on 4 vCPUs (AMD EPYC), summing to 3.1 min.", "VASP, vdW-DF-cx relaxation in a fixed cell for the elastic constants, 3 runs (76 atoms, 3×3×3 k-mesh): from 17 min (2 steps) to 3.4 h (10 steps) on 32 vCPUs (AMD EPYC), summing to 5.0 h.", "Together these used 160 vCPU-hours."]}}